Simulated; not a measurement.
{"formula": "YTiO3", "space_group": "Pnma", "property": "the optical frequencies, with the atoms that move in each", "method": {"name": "lattice dynamics at Γ, starting from the crystal as relaxed in r²SCAN+U (U = 1.4 eV on Ti)", "program": "our DFT code", "run_in": "r²SCAN+U", "as_run": ["Our DFT code calculated the vibrations at Γ from displacements in r²SCAN+U, for the relaxed crystal, in its magnetic order."], "in_general": "The harmonic frequencies at the zone centre of the primitive cell are calculated in the ground state's own method and magnetic order, for a metal or an insulator. They leave out the longitudinal shift, anharmonicity and the rest of the zone, so they can't show that a crystal is stable. Against 15 or more crystals' measurements, r²SCAN's and HSE06's highest frequency was typically 2 or 3% off, more if soft. Our DFT code gives the force constants, or VASP the forces on displaced atoms, from which our own scripts take them. The scripts impose the crystal's symmetry and the acoustic sum rule, and find the modes."}, "notes": ["Our DFT code calculated the vibrations at Γ from displacements in r²SCAN+U, for the relaxed crystal, in its magnetic order."], "values": {"lowest_optical_vibration_at_Γ_in_cm⁻¹": 110, "highest_vibration_at_Γ_without_the_longitudinal_shift_in_cm⁻¹": 643}, "structure": {"cell": {"a": 5.725, "b": 7.613, "c": 5.332}, "sites": [["Y", "4c", 0.0749, 0.25, 0.4768], ["Ti", "4a", 0, 0, 0], ["O", "4c", 0.4553, 0.25, 0.625], ["O", "8d", 0.1894, 0.5585, 0.6903]], "relaxed_in": "r²SCAN+U (U = 1.4 eV on Ti)", "starting_structure": "a measured one from the Crystallography Open Database"}, "notes_on_the_results": {"notes": ["Optical vibrations at Γ in cm⁻¹, each with the element that has the largest share of its kinetic energy: 110 (75% Y), 134 (73% Y), 141 (92% Y), 147 (93% Y), 148 (90% Y), 149 (73% Y), 157 (80% Y), 162 (54% O), 164 (86% Y), 178 (44% O), 201 (72% Ti), 204 (44% Y), 217 (96% Y), 227 (90% Ti), 234 (45% Y), 239 (90% O), 267 (59% Ti), 271 (87% O), 275 (61% O), 283 (96% O), 297 (98% O), 305 (96% O), 306 (85% O), 307 (76% Ti), 309 (97% O), 322 (59% Ti), 322 (93% O), 330 (60% O), 341 (93% Ti), 344 (76% O), 353 (67% Ti), 357 (45% O), 358 (95% O), 374 (53% Ti), 377 (78% O), 377 (55% O), 415 (98% O), 420 (71% O), 421 (70% Ti), 443 (100% O), 445 (98% O), 454 (70% O), 479 (99% O), 480 (89% O), 484 (96% O), 491 (89% O), 508 (98% O), 510 (92% O), 511 (99% O), 520 (91% O), 522 (95% O), 522 (100% O), 538 (88% O), 553 (76% O), 614 (100% O), 639 (96% O), 643 (100% O). In a polar crystal these are the transverse frequencies.", "Each element's frequency in cm⁻¹, if one of its atoms moved in every primitive cell, all in step, with the other atoms held, as a root mean square over sites and directions: Y 191, Ti 321 and O 422. The root mean square of all the frequencies at Γ, with the three acoustic ones as zero, is 367 cm⁻¹."]}, "run_times": {"this_calculation": ["Our DFT code, r²SCAN+U finite-difference Γ-point phonons with their ground state (20 atoms, 96 k-points, spin-polarised): 8.8 min on 16 vCPUs (AMD EPYC)."]}}